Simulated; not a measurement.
{"material": "NbRu3", "structure_type": "space group Pm-3m", "space_group": "Pm-3m (221)", "method": "Plane-wave PAW DFT, on a perfect, fully ordered crystal. r²SCAN, PBEsol and RPBE each relaxed it at 0 K within its space group, and searched its primitive cell for a lower electronic or magnetic state. Each keeps its own lattice. The main method is r²SCAN, whose lattice and moments any further method takes, with no such search. Spin–orbit coupling is left out unless it's named. The linearised Boltzmann equation was solved with harmonic phonons and their couplings from density-functional perturbation theory. It leaves out thermal expansion, anharmonicity, defects, and scattering by other electrons or by spins. A mean resistivity is that of the mean conductivity. A mean free path is the Fermi surface's ρλ over the resistivity, unless it's weighted by the current.", "lab_check": "This method missed its lab check. At room temperature the main method differed from the measured phonon-limited resistivities of 10 compounds by a factor of 1.6 on average (7 too low). Studies of one compound can differ by 70%. It differed from 16 less certain values, most of which include defects' resistance, by a factor of 1.9 on average (15 too low).", "conventional_cell_by_method": {"r²SCAN": {"a_A": 3.872}, "PBEsol": {"a_A": 3.8516}, "RPBE": {"a_A": 3.9135}}, "primitive_cell_in_r²SCAN": {"vectors_A": [[3.872, 0.0, 0.0], [0.0, 3.872, 0.0], [0.0, 0.0, 3.872]], "fractional_sites": [["Nb", 0.0, 0.0, 0.0], ["Ru", 0.0, 0.5, 0.5], ["Ru", 0.5, 0.0, 0.5], ["Ru", 0.5, 0.5, 0.0]]}, "doubts": ["Some of these results are doubtful; see the notes after them."], "by_method": {"r²SCAN": {"resistivity_uohm_cm": {"295 K": 12.8, "373 K": 16.6, "673 K": 31.1}, "at_295_K": {"mean_free_path_nm": 3.8, "current_weighted_mean_free_path_nm": 4.97}, "on_the_0_K_Fermi_surface": {"electron_phonon_coupling": 0.808, "transport_coupling": 0.778, "log_mean_phonon_meV": 17.3, "squared_plasma_energy_eV2": 65.5}}, "PBEsol": {"resistivity_uohm_cm": {"295 K": 11.9, "373 K": 15.4, "673 K": 28.8}, "at_295_K": {"mean_free_path_nm": 4.0, "current_weighted_mean_free_path_nm": 5.23}, "on_the_0_K_Fermi_surface": {"electron_phonon_coupling": 0.752, "transport_coupling": 0.723, "log_mean_phonon_meV": 18.1, "squared_plasma_energy_eV2": 64.9}}, "RPBE": {"resistivity_uohm_cm": {"295 K": 13.9, "373 K": 17.9, "673 K": 33.6}, "at_295_K": {"mean_free_path_nm": 3.57, "current_weighted_mean_free_path_nm": 4.7}, "on_the_0_K_Fermi_surface": {"electron_phonon_coupling": 0.788, "transport_coupling": 0.757, "log_mean_phonon_meV": 16.6, "squared_plasma_energy_eV2": 59.3}}, "r²SCAN with spin–orbit coupling": {"resistivity_uohm_cm": {"295 K": 13.2, "373 K": 17.1, "673 K": 32.1}, "at_295_K": {"mean_free_path_nm": 3.71, "current_weighted_mean_free_path_nm": 4.88}, "on_the_0_K_Fermi_surface": {"electron_phonon_coupling": 0.812, "transport_coupling": 0.777, "log_mean_phonon_meV": 17.3, "squared_plasma_energy_eV2": 63.4}}}, "mean_resistivity_at_295_K": {"range_across_methods_as_percent_of_their_mean": 15.0, "over_copper's_in_the_same_functional": {"r²SCAN": 7.72, "PBEsol": 7.34, "RPBE": 7.43, "r²SCAN with spin–orbit coupling": 7.98}}, "convergence_in_r²SCAN_at_295_K": {"meshes": {"electrons": [16, 16, 16], "phonons": [4, 4, 4], "scattering": [16, 16, 16]}, "compared_with": "only a scattering mesh of half the divisions", "largest_change_of_the_resistivity_along_an_axis_percent": -0.3}, "notes_on_the_results": {"doubts": ["By 673 K its mean free path is as short as 1.5 nm, or a few atomic spacings, where the Boltzmann equation is unreliable."]}, "run_times": ["r²SCAN relaxation of the crystal, with a search for lower electronic states, in the DFT code (4 atoms): 26 s on 32 vCPUs (AMD EPYC).", "PBEsol relaxation of the crystal, with a search for lower electronic states, in the DFT code (4 atoms): 13 s on 32 vCPUs (AMD EPYC).", "RPBE relaxation of the crystal, with a search for lower electronic states, in the DFT code (4 atoms): 17 s on 32 vCPUs (AMD EPYC).", "r²SCAN phonons and phonon-limited resistivity, in the DFT code, 2 runs (4 atoms): 317 to 656 s each on 32 vCPUs (AMD EPYC, Intel Xeon).", "PBEsol phonons and phonon-limited resistivity, in the DFT code, 2 runs (4 atoms): 192 to 267 s each on 32 vCPUs (AMD EPYC).", "RPBE phonons and phonon-limited resistivity, in the DFT code, 2 runs (4 atoms): 295 to 384 s each on 32 vCPUs (Intel Xeon).", "r²SCAN with spin–orbit coupling phonons and phonon-limited resistivity, in the DFT code, 2 runs (4 atoms): 936 to 1,591 s each on 32 vCPUs (AMD EPYC, Intel Xeon)."]}